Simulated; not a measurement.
{"formula": "La7PtCl12", "space_group": "R-3", "property": "relaxed structure and formation energy", "method": {"name": "r²SCAN+rVV10", "program": "dft"}, "notes": ["A learned potential took the relaxation's first steps, and DFT finished it. No distortion of lower symmetry was looked for, except any that an order of spins or orbitals brings, so the crystal may be unstable against one.", "The values with spin–orbit coupling rest on a further run, with no atom moved. All the others leave it out.", "The hull is built from a list of measured and predicted phases of these elements, in the same method. Most of those were relaxed by a learned potential and then loosely by DFT, which in a few left the potential's cell as it was.", "In our tests the cohesive energies of 22 transition metals missed by 0.4 eV per atom on average, and a compound carries its elements' errors in proportion.", "The states at the Fermi level are averaged over about 0.1 eV.", "A label such as La1 counts that element's sites, in the structure's order.", "The formation energy is relative to double hcp La, fcc Pt and Cl₂ molecules.", "Our list of phases has no other structure of this formula, so none was compared."], "values": {"formation_energy_eV_per_atom": -2.367, "energy_above_hull_meV_per_atom": 92, "cohesive_energy_eV_per_atom": 4.94, "band_gap_eV": 0.0, "states_at_fermi_level_per_eV_per_atom": 0.25, "unenhanced_sommerfeld_coefficient_mJ_per_K2_per_mol_of_atoms": 0.6, "density_g_per_cm3": 4.15, "volume_Å3_per_atom": 31.9, "magnetic_order": "none", "formation_energy_with_spin_orbit_eV_per_atom": -2.368, "band_gap_with_spin_orbit_eV": 0.0, "states_at_fermi_level_with_spin_orbit_per_eV_per_atom": 0.29, "dimensions_of_bonding": 3, "is_polar": false, "nearest_neighbours_Å": {"La–Cl": 2.86, "La–Pt": 2.86}, "neighbours": {"La1": "6 Cl at 2.89 Å and 6 La at 3.96 Å [LaCl₆ octahedron, angles 83 to 97°]", "La2": "1 Pt at 2.86 Å, 5 Cl at 2.86 to 3.00 Å and 5 La (1 at 3.96, 2 at 4.02 and 2 at 4.07 Å)", "Pt": "6 La at 2.86 Å [octahedron]", "Cl1": "3 La (1 at 2.86, 1 at 2.92 and 1 at 2.97 Å)", "Cl2": "3 La (1 at 2.89, 1 at 2.96 and 1 at 3.00 Å)"}, "lowest_mixture_of_other_formulas": [{"formula": "La6PtCl11", "space_group": "C2/m", "share_of_atoms": 0.9, "formation_energy_eV_per_atom": -2.515, "structure_is_by_analogy": true}, {"formula": "LaCl", "space_group": "P6_3/mmc", "share_of_atoms": 0.1, "formation_energy_eV_per_atom": -1.954, "structure_is_by_analogy": true}], "energy_above_that_mixture_meV_per_atom": 92}, "structure": {"cell": {"a": 15.046, "c": 9.762}, "sites": [["La", "3a", 0, 0, 0], ["La", "18f", 0.0345, 0.1686, 0.3288], ["Pt", "3b", 0, 0, 0.5], ["Cl", "18f", 0.0301, 0.578, 0.1605], ["Cl", "18f", 0.0395, 0.1819, 0.8505]], "relaxed_in": "r²SCAN+rVV10", "before_relaxation": {"source": "a calculated one from the Alexandria database", "space_group": "R-3", "cell": {"a": 15.26, "c": 10.166}, "sites": [["La", "3a", 0, 0, 0], ["La", "18f", 0.033, 0.1679, 0.3376], ["Pt", "3b", 0, 0, 0.5], ["Cl", "18f", 0.0298, 0.575, 0.1575], ["Cl", "18f", 0.0366, 0.1711, 0.8423]]}}, "notes_on_the_results": {"notes": ["Through its 6 Cl, La1 shares edges with 6 La. Through its 5 Cl, La2 shares edges with 2 La, and corners with 6 La (La–Cl–La 85 to 169°). That count leaves out Pt.", "No lower state came from starting with parallel spins."], "on_the_method": {"known_error": "On compounds with a large volume per atom in our tests, it missed measured formation enthalpies by 0.06 eV per atom and volumes by 1.7% on average. Its competing phases and elements may have used any of our builds. Put on one zero, their energies agreed within 0.13 meV per atom in nine of ten, but about one magnetic run in fifty ended in another state."}}, "run_times": {"relaxation_and_ground_state": ["The learned potential PET-MAD, first guess at the structure, which DFT may not use (20 atoms): 17 s on 4 vCPUs (AMD EPYC).", "r²SCAN+rVV10 single point, 4 runs (20 atoms): from 11 s (3×3×3 k-mesh, spin-polarised) to 20 s (28 k-points, spin-polarised, light settings) on 16 vCPUs (Intel Xeon), summing to 61 s.", "r²SCAN+rVV10 single point (20 atoms, 28 k-points, light settings): 25 s on 4 vCPUs (Intel Xeon).", "r²SCAN+rVV10 relaxation, 3 runs (20 atoms): from 37 s (4×4×4 k-mesh, 4 steps) to 98 s (3×3×3 k-mesh, spin-polarised, 10 steps) on 16 vCPUs (Intel Xeon), summing to 3.0 min.", "r²SCAN+rVV10 single point with band energies (20 atoms, 80 k-points, bands at 84 k-points): 66 s on 16 vCPUs (Intel Xeon).", "r²SCAN+rVV10 single point with density of states (20 atoms, 28 k-points, 224-point k-mesh for the density of states): 21 s on 16 vCPUs (Intel Xeon).", "r²SCAN+rVV10+SOC single point with density of states (20 atoms, 28 k-points, 224-point k-mesh for the density of states): 54 s on 16 vCPUs (Intel Xeon).", "Together these used 1.7 vCPU-hours."]}}